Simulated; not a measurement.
{"formula": "C16H20N2O8", "space_group": "P-1", "property": "refractive index and optical absorption", "method": {"name": "r²SCAN+rVV10 by independent particles, moved to HSE06's gap, without excitons, local fields, phonons or spin–orbit coupling", "program": "dft", "known_error": "In our tests on three crystals of molecules or rare-gas atoms the refractive index was 6 to 9% too high, partly because their relaxed cells are denser than the measured ones."}, "notes": ["Local fields, which are strong in a molecule or a molecular ion, would lower the index most along its bonds, and can halve the birefringence, though they hardly changed a carbonate's.", "The onsets rest on HSE06's gap, which is too narrow in such crystals, and leave out excitons, which lower a real edge and so take back much of that error, or reverse it. In our two tests, that gap lay 0.3 and 0.4 eV above the measured edge of absorption.", "Coordinates of k are in the reciprocal axes of the conventional cell.", "The remaining notes are on the crystal's structure and ground state.", "In a crystal of molecules, the gap in r²SCAN+rVV10 was typically 35 to 45% narrower than by G₀W₀ in our tests."], "structure": {"cell": {"a": 4.736, "b": 8.569, "c": 10.348, "alpha": 103.1, "beta": 101, "gamma": 102.34}, "sites": [["C", "2i", 0.0036, 0.1938, 0.3453], ["C", "2i", 0.0474, 0.9765, 0.6662], ["C", "2i", 0.206, 0.7486, 0.7331], ["C", "2i", 0.2801, 0.3021, 0.436], ["C", "2i", 0.3056, 0.0888, 0.7541], ["C", "2i", 0.3778, 0.353, 0.1015], ["C", "2i", 0.4633, 0.861, 0.8207], ["C", "2i", 0.4829, 0.9686, 0.1695], ["H", "2i", 0.1157, 0.9776, 0.3922], ["H", "2i", 0.1031, 0.9081, 0.0397], ["H", "2i", 0.1736, 0.5916, 0.3735], ["H", "2i", 0.1644, 0.6177, 0.7258], ["H", "2i", 0.1877, 0.287, 0.7311], ["H", "2i", 0.1881, 0.3642, 0.0301], ["H", "2i", 0.2643, 0.6855, 0.2694], ["H", "2i", 0.3966, 0.4274, 0.2048], ["H", "2i", 0.4305, 0.2426, 0.4882], ["H", "2i", 0.418, 0.608, 0.9306], ["O", "2i", 0.1098, 0.664, 0.3181], ["O", "2i", 0.2341, 0.8548, 0.087], ["O", "2i", 0.3207, 0.1802, 0.0969], ["O", "2i", 0.3696, 0.2552, 0.7715], ["N", "2i", 0.3597, 0.4618, 0.4562]], "relaxed_in": "r²SCAN+rVV10", "starting_structure": "a measured one from the Crystallography Open Database"}, "values": {"refractive_index_at_long_wavelengths": 1.91, "electronic_permittivity": 3.79, "refractive_index_at_589_nm": 2.12, "refractive_index_at_589_nm_by_polarisation": {"at 31° from c": 1.51, "at 32° from b": 1.92, "at 58° from b": 2.91}, "birefringence_at_long_wavelengths": 0.881, "birefringence_at_589_nm": 1.398, "abbe_number": 3.4, "onset_of_direct_absorption_at_1_per_μm_eV": 2.84, "onset_above_band_gap_eV": 0.18, "onset_of_direct_absorption_at_10_per_μm_eV": 2.84, "direct_absorption_at_589_nm_per_μm": 0, "efficiency_of_an_ideal_solar_cell_0.5_μm_thick_by_direct_absorption_percent": 5.4}, "ground_state": {"method": "r²SCAN+rVV10", "program": "dft", "energy_above_hull_meV_per_atom": 235, "magnetic_order": "none"}, "notes_on_the_results": {"notes": ["Every transition is moved up by 0.69 eV, which makes the least direct gap 2.84 eV, as in HSE06. The band gap in HSE06 is 2.66 eV, and without phonons nothing is absorbed between the two.", "The transition across r²SCAN+rVV10's least direct gap, at a point near k = (0.07, −0.21, 0.18), is allowed: its Kane energy 2|p|²/m is 1.76 eV, as a mean over polarisations.", "Some polarisation reaches 1 per μm at 2.84 eV, and at 3.62 eV all of them do, a spread of 0.78 eV. The first polarisation lies at 57° from b and the last at 15° from c, 66° apart. In between, the strongest absorption falls back to 0.00 per μm, at 3.18 eV.", "Up to 10 eV, the mean ε₂, smoothed by 0.1 eV, has 5 peaks, of which the lowest in energy and the most prominent are 13 at 3.0 eV, 2.7 at 4.9 eV, 2.6 at 5.6 eV and 1.6 at 7.0 eV.", "The mean indices, the absorption, its onsets and the efficiency are from n and k averaged over the three principal polarisations, whose permittivities are the eigenvalues of the complex tensor. The electronic permittivity is the mean of those eigenvalues in the static limit, and so needn't be the mean index squared.", "Sunlight (AM1.5G) offers 4.4 mA/cm² above the band gap of 2.66 eV, of which a film 500 nm thick on a mirror, with no reflection at its front, absorbs 2.5 by direct transitions. With only the radiative loss of a perfect absorber with that gap, a film's efficiency would be 5.4%.", "At photon energies where a polarisation has a negative ε₁ and an ε₂ under 0.05, it reflects light and hardly absorbs it, so its k counts as zero in the absorption, the onsets and the efficiency. That holds for a uniform film, and for these smeared lines, which have no far tails. Lines with tails could absorb much of that light, and so could a film of very fine grains, unless all three ε₁ are negative. Counting that k would raise the efficiency from 5.4 to 6.1%. Part of the solar current comes from photon energies at which a polarisation has a negative ε₁, and a flat face would reflect over 90% of its light. Leaving those k out would lower the efficiency from 5.4 to 4.7%.", "The remaining notes are on the crystal's structure and ground state.", "Its volume ends 6% smaller than in the measured structure from which it began. The calculation leaves out thermal and zero-point expansion."]}, "run_times": {"this_property": ["HSE06 single point with band energies (46 atoms, 30 k-points, bands at 9 k-points): 42 s on 16 vCPUs (AMD EPYC).", "r²SCAN+rVV10 single point with independent-particle optics (46 atoms, 56 k-points, 173 bands, k·p interpolation between the k-points): 21 s on 16 vCPUs (AMD EPYC).", "r²SCAN+rVV10 single point with independent-particle optics (46 atoms, 56 k-points, 1 k-point for the optics, 58 empty bands): 21 s on 16 vCPUs (AMD EPYC).", "Together these used 22 vCPU-minutes."]}}